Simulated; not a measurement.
{"formula": "CuNiSe2", "space_group": "P-1", "property": "optical response and colour of a metal", "method": {"name": "r²SCAN", "program": "dft", "known_error": "In our tests on 21 metals, its reflectance near 633 nm missed the measured one by 4 percentage points in the median, but by 19 to 28 in copper, TiN and AuAl₂, and in an earlier test by 38 in VN."}, "notes": ["The spectrum is that of independent particles, without local fields or spin–orbit coupling. The free electrons' damping isn't calculated, but taken as 0.1 eV. The transitions between bands are smeared by 0.1 eV, and their lifetimes, which would smooth peaks and dips, are left out.", "A reflectance is a flat surface's at normal incidence, and the colour is that of its mirror reflection in daylight. They and ε are means over polarisations. The film is free-standing and has that mean ε, and the sunlight is AM1.5G. The sphere is far smaller than the wavelength, and a value for a range is a mean over photon energy.", "r²SCAN puts the filled d bands of Cu too high, so any transitions from them begin too low, in a true metal by some tenths of an eV.", "The lowest plasmon is taken as the first energy at which ε₁ rises through zero with an ε₂ under 2, or under 5 if that zero is sharp. The strongest peak of energy loss can lie far higher. Over 8 eV ε₁ often grazes zero, so the plasmon can be many eV wide, and another zero could have counted. Its energy hasn't been tested against measurement."], "structure": {"cell": {"a": 4.062, "b": 5.722, "c": 5.96, "alpha": 88.43, "beta": 87.76, "gamma": 73.98}, "sites": [["Cu", "2i", 0.1701, 0.452, 0.2971], ["Ni", "2i", 0.1746, 0.9483, 0.211], ["Se", "2i", 0.2571, 0.7599, 0.5707], ["Se", "2i", 0.2566, 0.2335, 0.9298]], "relaxed_in": "r²SCAN", "starting_structure": "a calculated one from the Alexandria database"}, "values": {"unscreened_plasma_energy_of_free_electrons_eV": 3.37, "least_unscreened_plasma_energy_over_polarisations_eV": 2.85, "polarisation_of_plasmon_and_onset": "in the direction in which the crystal conducts best", "lowest_plasmon_eV": 19.79, "interband_onset_eV": null, "reflectance_percent": {"450 nm": 39, "550 nm": 47, "633 nm": 50, "650 nm": 52}, "permittivity_at_633_nm": {"ε1": -4.1, "ε2": 11}, "interband_ε2": {"0.5 eV": 57, "0.75 eV": 43, "1 eV": 32, "1.25 eV": 25, "1.5 eV": 19, "2 eV": 11, "3 eV": 5.7, "5 eV": 7.6}, "plasmonic_quality_−ε1/ε2_at_633_nm": 0.37, "colour_CIELAB": {"L*": 74, "a*": -1, "b*": 9, "C*": 9}, "sunlight_absorbed_by_an_opaque_piece_percent": 46, "daylight_through_a_10_nm_film_percent": 41, "width_of_hyperbolic_range_eV": 0.0, "absorption_of_a_small_sphere_in_water_um2_per_um3": {"400 to 700 nm": 26, "700 to 1350 nm": 7.3}, "mean_interband_ε2_from_800_to_2500_nm": 34}, "ground_state": {"method": "r²SCAN", "program": "dft", "energy_above_hull_meV_per_atom": 81, "magnetic_order": "none"}, "notes_on_the_results": {"notes": ["The free electrons' plasma energy is 3.37 eV (3.7 at 51° from a, 3.5 at 24° from c and 2.8 at 34° from b). The plasmon is given for light polarised in the direction in which the crystal conducts best. That polarisation's ε₁ first rises through zero at 3.16 eV, but with an ε₂ of 5.6 that is too damped to count as a plasmon. The lowest zero that is sharp, or has little loss, is the plasmon at 19.79 eV.", "Up to 8 eV, the mean ε₂ of the transitions between bands has a local peak of 8.2 at 4.5 eV. For light polarised in the direction in which the crystal conducts best, the ε₂ of the transitions between bands is already over 1 at 0.3 eV, the lowest energy that is looked at, so no onset is given. A clear window, in which it stays under 1 just above the plasmon, is looked for only where the plasmon lies under 5 eV.", "At 633 nm, by axis, ε is −12 + 14i at 53° from a, −2.0 + 12i at 17° from c and 1.5 + 7.6i at 37° from b. Depending on the polarisation, the reflectance runs from 34 to 69%, a contrast of 35 points.", "Between 0.5 and 5 eV, a small sphere of it in water absorbs with its most prominent peak at 2.96 eV, where its cross-section for each volume is 38 μm² per μm³ and ε is −1.7 + 5.1i for the polarisation that absorbs most. By 5 eV that cross-section has risen further, to 50. The sphere's plasmon needs ε₁ near −3.5 and a small ε₂.", "From 4.36 eV to 6.21 eV, ε₁ is negative for one polarisation and positive for another, and that is the widest of several such stretches. But to count as hyperbolic it has to be larger in size than ε₂ in both, and no such range is 0.05 eV wide. Within that stretch it comes nearest at 4.76 eV, where ε is −2.0 + 7.4i at 28° from b and 4.8 + 9.1i at 18° from a.", "The remaining notes are on the crystal's structure and ground state.", "Another structure of this formula, one from Alexandria in space group P-1 too but with its atoms arranged differently, lies 47 meV per atom below the crystal."]}, "run_times": {"this_property": ["r²SCAN single point with independent-particle optics (8 atoms, 440 k-points, 220-point k-mesh for the optics, 121 bands, k·p interpolation between the k-points): 79 s on 16 vCPUs (Intel Xeon)."]}}